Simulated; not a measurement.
{"formula": "TiNiSn", "space_group": "F-43m", "property": "large polarons", "method": {"name": "r²SCAN, by Fröhlich's model and Feynman's solution of it, from the band masses, the Born charges and the vibrations at Γ", "program": "dft", "known_error": "In our tests on six simple semiconductors and halides, the electrons' coupling lay within 20% of the value that follows from measurements in five (listed by Devreese, arXiv:cond-mat/0004497) and was half of it in CuCl (whose measured phonon we took from memory), and holes, edges of d or f bands and compounds of Pb, Bi or Po weren't tested."}, "notes": ["Spin–orbit coupling is left out. Where an edge is made of the levels of Sn, other than s levels, it can change that carrier's mass severalfold, and the other values change with the mass.", "Masses are in electron masses, at the polar phonons' energy from each band edge, and α is the Fröhlich coupling. The model leaves out short-range forces, which can trap a carrier whatever its α.", "The remaining notes are on the crystal's structure and ground state.", "In an intermetallic compound, boride, carbide or silicide of a transition metal, the gap in r²SCAN can be too wide as well as too narrow."], "caution": "Some of these results are doubtful; see the notes after them.", "structure": {"cell": {"a": 5.905}, "sites": [["Ti", "4a", 0, 0, 0], ["Ni", "4c", 0.25, 0.25, 0.25], ["Sn", "4b", 0.5, 0.5, 0.5]], "relaxed_in": "r²SCAN", "starting_structure": "a calculated one from the Materials Project"}, "values": {"electron_frohlich_coupling": 0.215, "electron_polaron_binding_meV": 7.8, "electron_polaron_mass_m_e": 0.87, "hole_frohlich_coupling": 0.28, "hole_polaron_binding_meV": 10, "hole_polaron_mass_m_e": 1.3, "mean_longitudinal_polar_phonon_meV": 36}, "ground_state": {"method": "r²SCAN", "program": "dft", "energy_above_hull_meV_per_atom": 0, "magnetic_order": "none"}, "notes_on_the_results": {"notes": ["ε∞ is 21.45 and ε₀ is 28.5, and 1/ε∞ − 1/ε₀, as a mean over directions, is 0.0116. The longitudinal polar modes that screen most lie at about 36 meV.", "Electrons, at X: the conductivity mass is 0.83, and α uses ⟨√m⟩² = 0.92. Summed over the polar modes, α is 0.22, and with a mean phonon of 36 meV the length √(ħ/2mω) is 10.8 Å. The polaron is bound by 7.8 meV, and its mass is 0.87. With the band's anisotropy, the coupling adds to the polaron's mass, to first order, as α = 0.24 would in a round band. By direction and band, the masses run from about 0.60 to 2.8 or more, so one mass stands for them only roughly.", "Holes, at Γ: the conductivity mass is 1.3, and α uses ⟨√m⟩² = 1.5, over 3 bands. Summed over the polar modes, α is 0.28, and with a mean phonon of 36 meV the length √(ħ/2mω) is 8.3 Å. The polaron is bound by 10.1 meV, and its mass is 1.3. By direction and band, the masses run from about 0.35 to 7.9 or more, so one mass stands for them only roughly.", "Each band within 0.12 eV of an edge is calculated out to 0.4 Å⁻¹ from it, and interpolated smoothly between the calculated directions. The conductivity mass is from the carriers' mean squared speed in those bands, by Boltzmann's weights. Their kT is set to two fifths of the phonons' energy, so that a parabolic band's current would be carried at that energy.", "For the coupling and the range of masses, a band is taken as a parabola in each direction, which understates α and the polaron's mass where it flattens further out. Where it doesn't reach the phonons' energy, the parabola is fitted where it comes nearest to that, and is rough. In the coupling, a split-off band counts by its Boltzmann factor at 300 K, or is left out if it's over 0.04 eV away and flat in some direction. A polaron's mass is the conductivity mass times the factor that Feynman's whole solution gives for the ellipsoid that best fits its band.", "With so narrow a calculated gap, ε∞ and a light band's mass can be far off, and the polarons' values with them.", "The remaining notes are on the crystal's structure and ground state.", "Learned potentials relaxed some other structures of this formula and put them higher, and DFT didn't calculate them, so one may still be lower."]}, "run_times": {"this_property": ["r²SCAN DFPT Γ-point phonons, permittivity and Born charges with their ground state (3 atoms, 432 k-points, 432-point k-mesh for the density and further k-points of its own for the field's response): 15 s on 4 vCPUs (AMD EPYC).", "r²SCAN single point with band energies, 2 runs (3 atoms, 432 k-points): 4 s (bands at 49 k-points) and 5 s (bands at 56 k-points) on 4 vCPUs (AMD EPYC).", "Together these used 96 vCPU-seconds."]}}